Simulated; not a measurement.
{"formula": "TiPd5Cu2", "space_group": "I4/mmm", "property": "relaxed structure and formation energy", "method": {"name": "r²SCAN", "program": "dft", "known_error": "On alloys and other crystals with few anions or none in our tests, it missed measured formation enthalpies by 0.05 eV per atom and volumes by 1.5% on average. Its competing phases and elements may have used any of our builds. Put on one zero, their energies agreed within 0.13 meV per atom in nine of ten, but about one magnetic run in fifty ended in another state."}, "notes": ["A learned potential took the relaxation's first steps, and DFT finished it. No distortion of lower symmetry was looked for, except any that an order of spins or orbitals brings, so the crystal may be unstable against one.", "The hull is built from a list of measured and predicted phases of these elements, in the same method. Most of those were relaxed by a learned potential and then loosely by DFT, which in a few left the potential's cell as it was.", "In our tests the cohesive energies of 22 transition metals missed by 0.4 eV per atom on average, and a compound carries its elements' errors in proportion.", "The states at the Fermi level are averaged over about 0.1 eV.", "A label such as Pd1 counts that element's sites, in the structure's order.", "The formation energy is relative to ω-Ti (lower in r²SCAN than its usual form), fcc Pd (ferromagnetic in r²SCAN, unlike the real metal; the moments lower that metal by about 10 meV per Pd atom) and fcc Cu.", "Our list of phases has no other structure of this formula, so none was compared."], "values": {"formation_energy_eV_per_atom": -0.398, "energy_above_hull_meV_per_atom": 0, "cohesive_energy_eV_per_atom": 4.52, "band_gap_eV": 0.0, "states_at_fermi_level_per_eV_per_atom": 0.28, "unenhanced_sommerfeld_coefficient_mJ_per_K2_per_mol_of_atoms": 0.66, "density_g_per_cm3": 10.47, "volume_Å3_per_atom": 14.02, "magnetic_order": "none", "dimensions_of_bonding": 3, "is_polar": false, "nearest_neighbours_Å": {"Pd–Cu": 2.61, "Pd–Pd": 2.72, "Ti–Pd": 2.72}, "neighbours": {"Ti": "12 Pd (8 at 2.72 and 4 at 2.81 Å) [cuboctahedron]", "Pd1": "8 Pd at 2.72 Å and 4 Ti at 2.81 Å [cuboctahedron]", "Pd2": "4 Cu (2 at 2.61 and 2 at 2.62 Å), 2 Ti at 2.72 Å and 6 Pd (2 at 2.72 and 4 at 2.81 Å) [cuboctahedron]", "Cu": "8 Pd (4 at 2.61 and 4 at 2.62 Å) and 4 Cu at 2.81 Å [cuboctahedron]"}, "shortest_distances_of_other_pairs_Å": {"Ti–Cu": 3.56, "Ti–Ti": 3.97}, "lowest_mixture_of_other_formulas": [{"formula": "TiPd6Cu5", "space_group": "Cmmm", "share_of_atoms": 0.6, "formation_energy_eV_per_atom": -0.299, "structure_is_from": "OQMD"}, {"formula": "TiPd5", "space_group": "Cmmm", "share_of_atoms": 0.3, "formation_energy_eV_per_atom": -0.491, "structure_is_by_analogy": true}, {"formula": "TiPd3", "space_group": "P6_3/mmc", "share_of_atoms": 0.1, "formation_energy_eV_per_atom": -0.658, "structure_is_from": "the Materials Project"}], "energy_above_that_mixture_meV_per_atom": -5}, "structure": {"cell": {"a": 3.971, "c": 14.224}, "sites": [["Ti", "2a", 0, 0, 0], ["Pd", "2b", 0, 0, 0.5], ["Pd", "8g", 0, 0.5, 0.1308], ["Cu", "4e", 0, 0, 0.2506]], "relaxed_in": "r²SCAN", "before_relaxation": {"source": "a guess, made by putting other elements into a known structure and scaling its cell", "space_group": "I4/mmm", "cell": {"a": 3.884, "c": 14.881}, "sites": [["Ti", "2a", 0, 0, 0], ["Pd", "2b", 0, 0, 0.5], ["Pd", "8g", 0, 0.5, 0.1212], ["Cu", "4e", 0, 0, 0.2513]]}}, "notes_on_the_results": {"notes": ["No lower state came from starting with parallel or opposed spins.", "Its electrons could fill whole bands, but these overlap the next by at least 1.03 eV."]}, "run_times": {"relaxation_and_ground_state": ["The learned potential PET-MAD, first guess at the structure, which DFT may not use (8 atoms): 12 s on 4 vCPUs (Intel Xeon).", "r²SCAN single point, 9 runs: from 5 s (8 atoms, 72 k-points, spin-polarised) to 31 s (8 atoms, 400 k-points, spin-polarised, light settings) on 4 vCPUs, summing to 2.1 min.", "r²SCAN single point, 2 runs (16 atoms, spin-polarised, light settings): 14 s (200 k-points) and 26 s (288 k-points) on 16 vCPUs (AMD EPYC).", "r²SCAN relaxation (8 atoms, 400 k-points, 6 steps): 13 s on 4 vCPUs (Intel Xeon).", "r²SCAN single point with band energies (8 atoms, 400 k-points, bands at 184 k-points): 21 s on 4 vCPUs (AMD EPYC).", "Together these used 22 vCPU-minutes."]}}